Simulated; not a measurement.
{"formula": "Y4In2O", "space_group": "P2_1/m", "property": "magnetic moments under pressure", "method": {"name": "r²SCAN, from cells of slightly less and more volume with the shape and atoms relaxed, at 0 K", "program": "dft", "known_error": "In our tests of r²SCAN on three strongly magnetic metals, the net moment's fall with pressure was within 12% of the measured one in two of them, but three times too small in YFe₂, and in 29 crystals whose d ln m/d ln V was 1 or more, another meta-GGA found no magnetic order in half, and typically differed by a factor of two in the rest."}, "caution": "The crystal's structure or ground state is in some doubt; see the notes after the results.", "structure": {"cell": {"a": 6.37, "b": 6.851, "c": 9.068, "beta": 110.67}, "sites": [["Y", "2e", 0.0807, 0.25, 0.3513], ["Y", "2e", 0.1311, 0.25, 0.9497], ["Y", "4f", 0.464, 0.5024, 0.7236], ["In", "2e", 0.6926, 0.25, 0.0268], ["In", "2e", 0.8115, 0.25, 0.5873], ["O", "2e", 0.2984, 0.25, 0.208]], "relaxed_in": "r²SCAN", "starting_structure": "a calculated one from the Alexandria database"}, "values": {"log_moment_slope_with_log_volume": -0.2, "hydrostatic_bulk_modulus_GPa": 57.2}, "ground_state": {"method": "r²SCAN", "program": "dft", "energy_above_hull_meV_per_atom": 40, "magnetic_order": "ferromagnetic", "kind_of_order_is_decided_in_this_method": false}, "notes_on_the_results": {"notes": ["With 2% less and more volume (steps of 0.02 in ln V), and the shape and atoms relaxed, in the same magnetic order, the pressure changes by +1.19 and −1.10 GPa, which is a bulk modulus of 57.2 GPa. Each 1% of volume changes a by 0.42%, b by 0.39% and c by 0.16%, and the angles too.", "The integral of the spin density's size, which is 0.10 μB per atom, changes by +0.35% when squeezed and by −0.44% when stretched, so d ln m/d ln V is −0.20. The net moment changes by −0.002 and +0.003 μB per formula unit.", "The remaining notes are on the crystal's structure and ground state.", "The magnetic order is undecided, since a rougher run with opposed spins, which are slight within the atomic spheres, ended near or below parallel spins and wasn't followed up. DFT often gives a metal weak moments that the real one lacks, so this one's may not be real."]}, "run_times": {"this_property": ["r²SCAN relaxation in a fixed cell, 7 runs (14 atoms, 252 k-points, spin-polarised): from 54 s (1 step) to 3.0 min (4 steps) on 16 vCPUs (AMD EPYC), summing to 15 min."]}}